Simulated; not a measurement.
{"formula": "EuPdTl2", "space_group": "Cmcm", "property": "surface energy and work function", "of": {"face": "(0 1 0)", "termination": "Eu, with 2 Tl at 0.83 Å beneath it as cut"}, "method": {"name": "r²SCAN on a slab", "program": "dft", "known_error": "In our r²SCAN tests on four faces of Fe and Ni, work functions were 0.25 to 1.0 eV too low, and Fe's mean surface energy matched measurement; other magnets' are untested."}, "notes": ["The slab was started in the crystal's magnetic order, and no other was tried at the face.", "The surface stress is rough: in our test on one face of a metal, it went from 0.8 to 1.9 N/m with the mesh and the thickness.", "The moments are sizes, for each element's outermost atoms, however deep those lie. Each is within a sphere whose radius is about 0.4 of its atom's shortest bond, so a change in that bond at the face changes the value by that alone.", "The cut breaks 21.9 Eu–Tl (3.61 Å), 5.5 Eu–Pd (3.10 Å) and 5.5 Tl–Tl (3.24 Å) bonds per nm², for the two new faces together.", "The slab is bare and stoichiometric. A learned potential (PET-OMat) chose its cut and starting positions, from which r²SCAN relaxed it. A reconstruction may have been missed, and no other thickness was tried.", "The values leave out spin–orbit coupling.", "The remaining notes are on the crystal's structure and ground state.", "r²SCAN puts Eu's filled 4f levels too high, which narrows the gap of a compound of divalent Eu or closes it, and its volume can be 5% too small.", "r²SCAN can choose the wrong magnetic order in a metal."], "caution": "The crystal's structure or ground state is in some doubt; see the notes after the results.", "values": {"surface_energy_J_per_m2": 0.55, "work_function_eV": 3.03, "tensile_surface_stress_averaged_over_directions_N_per_m": 0.6, "outer_atoms_move_out_from_slab_middle_A": {"Eu": -0.32}, "moment_within_spheres_of_topmost_atoms_μB": {"Eu": 6.89}, "their_moment_within_spheres_in_the_crystal_μB": {"Eu": 6.85}}, "structure": {"cell": {"a": 4.473, "b": 10.915, "c": 8.168}, "sites": [["Eu", "4c", 0, 0.0676, 0.25], ["Pd", "4c", 0, 0.7834, 0.25], ["Tl", "8f", 0, 0.3562, 0.0497]], "relaxed_in": "r²SCAN", "starting_structure": "a measured one from the Crystallography Open Database", "slab": {"atoms": 16, "thickness_A": 10.9, "surface_cell": {"a": 4.47, "b": 8.17, "gamma": 90.0}}}, "ground_state": {"method": "r²SCAN", "program": "dft", "energy_above_hull_meV_per_atom": 0, "magnetic_order": "ferromagnetic", "kind_of_order_is_decided_in_this_method": false}, "notes_on_the_results": {"notes": ["The remaining notes are on the crystal's structure and ground state.", "The magnetic order is undecided, since the lowest states are too close to rank with confidence."]}, "run_times": {"this_property": ["The learned potential PET-OMat, first guess at the structure, which DFT may not use (8 atoms): 8 s on 4 vCPUs (AMD EPYC).", "The learned potential PET-OMat, screening and relaxations of candidate slabs, 3 runs (at most 96 atoms): from 17 s (1 face) to 2.2 min (14 faces) on 16 vCPUs (Intel Xeon), summing to 2.9 min.", "r²SCAN relaxation in a fixed cell, 3 runs (spin-polarised, cell with vacuum, 4 steps): from 37 s (16 atoms, 45 k-points) to 2.0 min (40 atoms, 20 k-points) on 16 vCPUs (AMD EPYC), summing to 3.3 min.", "r²SCAN single point, 6 runs (spin-polarised): from 29 s (16 atoms, 91 k-points, cell with vacuum) to 2.0 min (40 atoms, 35 k-points, cell with vacuum) on 16 vCPUs (AMD EPYC), summing to 6.0 min.", "Together these used 3.3 vCPU-hours.", "These runs were for 3 cuts of its faces together."]}}